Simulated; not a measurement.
{"formula": "Mn5Co8Ga3", "space_group": "R-3m", "property": "magnetic moments under pressure", "method": {"name": "r²SCAN, from cells of slightly less and more volume with the shape and atoms relaxed, at 0 K", "program": "dft", "known_error": "In our tests of r²SCAN on three strongly magnetic metals, the net moment's fall with pressure was within 12% of the measured one in two of them, but three times too small in YFe₂, and in 29 crystals whose d ln m/d ln V was 1 or more, another meta-GGA found no magnetic order in half, and typically differed by a factor of two in the rest."}, "notes": ["The remaining notes are on the crystal's structure and ground state.", "r²SCAN puts the magnetic metals Cr, Fe and Co too low in energy beside many of their compounds, so one that has been made can seem unstable, most of all where that element is among its competing phases.", "r²SCAN can give a metal moments that are too large, or that the real one lacks, and can choose the wrong order."], "values": {"log_moment_slope_with_log_volume": 0.78, "hydrostatic_bulk_modulus_GPa": 173}, "structure": {"cell": {"a": 4.044, "c": 39.657}, "sites": [["Mn", "3a", 0, 0, 0], ["Mn", "6c", 0, 0, 0.1264], ["Mn", "6c", 0, 0, 0.374], ["Co", "6c", 0, 0, 0.0634], ["Co", "6c", 0, 0, 0.1879], ["Co", "6c", 0, 0, 0.3124], ["Co", "6c", 0, 0, 0.4367], ["Ga", "3b", 0, 0, 0.5], ["Ga", "6c", 0, 0, 0.25]], "relaxed_in": "r²SCAN", "starting_structure": "a guess, made by putting other elements into another crystal's structure, and relaxing or resizing it with learned potentials"}, "ground_state": {"method": "r²SCAN", "program": "dft", "energy_above_hull_meV_per_atom": 14, "magnetic_order": "ferrimagnetic"}, "notes_on_the_results": {"notes": ["With 2% less and more volume (steps of 0.02 in ln V), and the shape and atoms relaxed, in the same magnetic order, the pressure changes by +3.67 and −3.27 GPa, which is a bulk modulus of 173 GPa. Each 1% of volume changes a by 0.34% and c by 0.33%.", "The integral of the spin density's size, which is 1.73 μB per atom, changes by −1.50% when squeezed and by +1.62% when stretched, so d ln m/d ln V is 0.78. The net moment changes by +0.021 and −0.039 μB per formula unit.", "The remaining notes are on the crystal's structure and ground state.", "Against the structure on which the magnetic orders were first compared, the lowest one's relaxation shifts atoms by up to 0.06 Å."]}, "run_times": {"this_property": ["r²SCAN relaxation in a fixed cell, 5 runs (16 atoms, 432 k-points, spin-polarised): from 25 s (1 step) to 40 s (4 steps) on 16 vCPUs (AMD EPYC), summing to 2.6 min."]}}